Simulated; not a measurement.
{"formula": "RuCuZn2", "space_group": "Fm-3m", "property": "orbital make-up of the electronic states", "method": {"name": "r²SCAN, with Löwdin's projections of the states", "program": "our DFT code", "known_error": "In our tests on 61 crystals, our DFT code and VASP agreed within 0.05 eV on a centre and 1 point on a share nine times in ten, but another choice of orbitals often changes a share by 10 to 60% of itself, and typically moves a centre by 0.1 eV, or by 0.3 for an early metal's d and 0.7 for a metal's p."}, "notes": ["Our DFT code projects the states on free atoms' orbitals, made orthogonal by Löwdin's method, and our own script averages over energy, so counts and shares are approximate.", "A shell's centre is the mean energy of the middle 80% of its filled states, over all its element's atoms, and its marks are the means around their 10% and 90% points. Its count includes its share of the bonds, so a formally empty shell has one too.", "In our tests against measurement (in arXiv:1505.05245 and arXiv:2007.11150), r²SCAN put the d states of Zn and Cd 1.6 to 3.2 eV too high.", "Energies are from the Fermi level, and states are counted down to −12 eV, or −17 for Zn 3d. A shell may have gaps between its marks, so its centre is a mean and needn't be a level. Weight in a distant band can pull a mark far out, and the centre too.", "Densities of states are of both spins, and are converged to about 5%, except beside narrow peaks and in dips. Those at the Fermi level are averaged over about 0.1 eV, so beside a steep edge they take in its tail.", "The rest of the states lies in shells that aren't named, such as most elements' outer s, or in no orbital, as between the atoms. Most metals' empty p shells aren't projected on, so their neighbours' counts and shares take in part of that weight."], "values": {"filled_shells": {"Ru 4d": {"electrons_per_atom": 8.1, "centre_eV": -1.78, "lower_mark_eV": -5.1, "upper_mark_eV": -0.4}, "Cu 3d": {"electrons_per_atom": 9.8, "centre_eV": -3.18, "lower_mark_eV": -4.3, "upper_mark_eV": -2.1}, "Zn 3d": {"electrons_per_atom": 10.0, "centre_eV": -7.25, "lower_mark_eV": -7.7, "upper_mark_eV": -6.5}}, "states_at_the_fermi_level_per_eV_per_atom": 0.25, "mean_states_per_eV_per_atom_in_ranges_from_the_fermi_level": {"−1.5 to 0 eV": 0.85, "−0.3 to 0 eV": 0.39, "0 to 0.3 eV": 0.25, "0 to 1.5 eV": 0.33}, "shares_at_the_fermi_level_percent": {"Ru 4d": 58, "Cu 3d": 4, "Zn 3d": 3, "the rest": 35}, "states_at_the_fermi_level_per_eV_per_atom_of_its_element": {"Ru 4d": 0.58, "Cu 3d": 0.04, "Zn 3d": 0.014}}, "structure": {"cell": {"a": 5.904}, "sites": [["Ru", "4a", 0, 0, 0], ["Cu", "4b", 0.5, 0.5, 0.5], ["Zn", "8c", 0.25, 0.25, 0.25]], "relaxed_in": "r²SCAN", "starting_structure": "a calculated one from the Alexandria database"}, "ground_state": {"method": "r²SCAN", "program": "our DFT code", "energy_above_hull_meV_per_atom": 85, "magnetic_order": "none"}, "notes_on_the_results": {"notes": ["Within 1.5 eV of the Fermi level the density of states, per eV and atom and averaged over about 0.1 eV, is highest (1.44) at −0.70 eV. It stays above half of that from −1.18 to −0.28 eV. Within 1.5 eV of the Fermi level it is lowest (0.24) at +0.10 eV.", "The remaining notes are on the crystal's structure and ground state.", "The crystal lies 85 meV per atom above another structure of this formula, one from Alexandria in space group P4/mmm."]}, "run_times": {"this_property": ["Our DFT code, r²SCAN single point with density of states (4 atoms, 10×10×10 k-mesh, 19×19×19 k-mesh for the density of states): 18 s on 4 vCPUs (Intel Xeon)."]}}